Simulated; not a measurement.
{"formula": "SrP3", "space_group": "C2/m", "property": "point defect", "of": {"defect": "Ge on P's site", "site": ["P", "4i", 0.4154, 0, 0.1338]}, "method": {"name": "r²SCAN supercell at one k-point, searched from several starting structures in PBEsol, corrected for its size, and set against HSE06's band edges", "program": "VASP 6.6.1, with our DFT code for the band edges and the permittivity, and pydefect 0.10.1 for the correction", "known_error": "Twenty-four acceptors' levels were 0.26 eV from measured ones on average, and mostly too deep; formation energies were 0.5 eV off for Schottky and Frenkel pairs, nearly all in halides, and a like calculation of neutral oxygen vacancies was 0.8 eV off."}, "notes": ["Only the nearest neighbours are listed, so longer bonds may be left out."], "structure": {"cell": {"a": 11.533, "b": 7.442, "c": 8.612, "beta": 103.82}, "sites": [["Sr", "4i", 0.0423, 0, 0.2401], ["Sr", "4i", 0.2933, 0, 0.7234], ["P", "4i", 0.3275, 0, 0.3396], ["P", "4i", 0.4154, 0, 0.1338], ["P", "8j", 0.0976, 0.263, 0.5235], ["P", "8j", 0.1513, 0.2476, 0.987]], "relaxed_in": "r²SCAN", "starting_structure": "a calculated one from the Materials Project"}, "values": {"host_band_gap_eV": 0.97, "stable_charges": [0, -1], "transition_levels": [{"charges": "0/-1", "above_valence_band_eV": 0.04, "below_conduction_band_eV": 0.93, "kind": "shallow acceptor"}], "formation_energy_with_fermi_level_at_valence_band_top_eV": {"0": 0.9, "-1": 0.93}, "formation_energy_with_fermi_level_in_mid_gap_eV": 0.45, "growth_for_these_energies": {"favours_the_defect": "most", "chemical_potentials_from_elements_at_0_K_eV": {"Ge": 0.0, "P": -0.17}, "in_equilibrium_with": ["elemental Ge", "solid Sr₃Ge₂P₄ from the Materials Project"]}}, "ground_state": {"method": "r²SCAN", "program": "our DFT code", "energy_above_hull_meV_per_atom": 0, "magnetic_order": "none"}, "notes_on_the_results": {"notes": ["Charges from +1 to −1 were calculated, in a supercell of 48 atoms whose images lie 9.9 Å apart. There, at one mean-value k-point, away from Γ, VASP relaxed ten defect structures with PBEsol, and then, with r²SCAN, the best at each charge that the defect held. A relaxation stops, often at its first step in the second functional, once it is predicted to gain under 4 meV more in the first or 8 meV in the second, and that gain is counted. One that runs out of steps may have up to 50 meV left. The size correction (after Kumagai and Oba) uses a static permittivity of 12.3 to 17.6 by axis. Of three sites it is on the one that is lowest at a charge of −1, by 0.13 and 0.51 eV in PBEsol. Its other charges were started only there, and on another site its levels may differ. Of the four sites that P has, only three were calculated.", "Aligned by the mean electrostatic potential, HSE06's valence-band top lies 0.27 eV below r²SCAN's, and its conduction-band bottom 0.11 eV above r²SCAN's, whose gap is 0.59 eV with the supercell's settings. Unless it is said below, a deep level stays put while those edges move, so its depth changes by that edge's shift.", "The level (0/−1) is shallow: no deeper state of its hole was found by a search that began in PBEsol, and a hydrogen-like model with a calculated band mass of 0.54 free-electron masses binds it by roughly 0.035 eV.", "At a charge of −1, it has 3 P at 2.38 Å, where P had 3 P at 2.20 to 2.24 Å.", "With the Fermi level less than 0.03 eV below the conduction-band bottom its energy is below zero, so it would form until it had pushed the Fermi level back.", "The remaining notes are on the crystal's structure and ground state.", "At its size, the gap in r²SCAN is typically 20 to 40% too narrow, by our tests, and can be under half the real one."]}, "run_times": {"this_property": ["Our DFT code, r²SCAN single point (16 atoms, 30 k-points): 11 s on 4 vCPUs (AMD EPYC).", "Our DFT code, HSE06 single point with band energies (16 atoms, 48 k-points, bands at 3 k-points): 2.3 min on 16 vCPUs (Intel Xeon).", "Our DFT code, r²SCAN single point with band energies (16 atoms, 75 k-points, bands at 4 k-points): 8 s on 4 vCPUs (AMD EPYC).", "Our DFT code, r²SCAN DFPT Γ-point phonons, permittivity and Born charges with their ground state (16 atoms, 128 k-points, further k-points of its own for the field's response): 3.6 min on 16 vCPUs (AMD EPYC).", "pydefect, finite-size charge corrections, 9 runs: 2 s each on 4 vCPUs (AMD EPYC), summing to 18 s.", "Its runs, timed or not, include those on the perfect crystal, and any on an element, but not those behind its hull of competing phases."]}}